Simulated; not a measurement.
{"formula": "NdVO3", "space_group": "P-1", "property": "infrared spectrum", "method": {"name": "r²SCAN+U (U = 1 eV on V), from the harmonic vibrations at Γ and the Born charges, with those charges from Berry phases, and with the electronic permittivity in HSE06", "program": "our DFT code", "known_error": "In our tests of r²SCAN on 200 measured infrared and Raman lines of 41 crystals, half of the frequencies were within 1.6% and nine in ten within 7%, soft ones worst, but no intensity was compared with a measurement; none of those tests used our PAW files with 4f in the core or was on a magnet."}, "notes": ["In our tests HSE06's electronic permittivity was 5% below the measured one in MnO, and 7 to 25% below PBEsol+U's in four oxides.", "By symmetry, the optical modes are 24Ag, seen in Raman spectra alone; and 33Au, seen in infrared spectra alone.", "Only a few kinds of bond are examined in naming a mode's motion, so it may also stretch others.", "The lines are at their harmonic, transverse frequencies. Stability away from Γ wasn't calculated. Intensities are areas, averaged over directions and for a mole of the formula as it's written. A relative one has the largest as 100, and is null where symmetry forbids the line. Only the main shares of the kinetic energy are given.", "The remaining notes are on the crystal's structure and ground state.", "Nd is calculated as trivalent, with its 4f electrons held in the core, so their moment and levels are left out. Its PAW file is pslibrary's, regenerated with an added f projector that was set by agreement with VASP.", "In our tests on oxides, the gap in r²SCAN with a U missed measured ones by 0.5 eV on average, and was about as often too wide as too narrow.", "r²SCAN+U can choose the wrong magnetic order, or give one to a crystal that really has none.", "With a U, an order of the d orbitals can distort a crystal far more than it really does."], "caution": "The crystal's structure or ground state is in some doubt; see the notes after the results.", "structure": {"cell": {"a": 5.445, "b": 5.587, "c": 7.827, "alpha": 89.75, "beta": 89.77, "gamma": 88.69}, "sites": [["Nd", "2i", 0.0072, 0.5504, 0.2501], ["Nd", "2i", 0.484, 0.0532, 0.2497], ["V", "1a", 0, 0, 0], ["V", "1b", 0, 0, 0.5], ["V", "1e", 0.5, 0.5, 0], ["V", "1h", 0.5, 0.5, 0.5], ["O", "2i", 0.0886, 0.023, 0.7545], ["O", "2i", 0.2009, 0.2878, 0.4537], ["O", "2i", 0.2104, 0.2978, 0.046], ["O", "2i", 0.2936, 0.792, 0.4543], ["O", "2i", 0.2941, 0.793, 0.0449], ["O", "2i", 0.4145, 0.5246, 0.7453]], "relaxed_in": "r²SCAN+U (U = 1 eV on V)", "starting_structure": "a calculated one from the Materials Project"}, "values": {"infrared_active_lines": 33, "strongest_line_cm-1": 405, "its_intensity_km_per_mol": 682, "total_intensity_km_per_mol": 5118, "highest_polar_longitudinal_frequency_cm-1": 706, "lines": [{"frequency_cm-1": 91, "symmetry": "Au", "relative_intensity": 0, "raman_active": false, "kinetic_energy": "Nd 89%"}, {"frequency_cm-1": 101, "symmetry": "Ag", "relative_intensity": null, "raman_active": true, "kinetic_energy": "Nd 94%"}, {"frequency_cm-1": 107, "symmetry": "Ag", "relative_intensity": null, "raman_active": true, "kinetic_energy": "Nd 97%"}, {"frequency_cm-1": 120, "symmetry": "Au", "relative_intensity": 0, "raman_active": false, "kinetic_energy": "Nd 86%"}, {"frequency_cm-1": 131, "symmetry": "Au", "relative_intensity": 0, "raman_active": false, "kinetic_energy": "Nd 85%"}, {"frequency_cm-1": 136, "symmetry": "Ag", "relative_intensity": null, "raman_active": true, "kinetic_energy": "Nd 89%"}, {"frequency_cm-1": 140, "symmetry": "Ag", "relative_intensity": null, "raman_active": true, "kinetic_energy": "Nd 94%"}, {"frequency_cm-1": 156, "symmetry": "Ag", "relative_intensity": null, "raman_active": true, "kinetic_energy": "Nd 99%"}, {"frequency_cm-1": 158, "symmetry": "Ag", "relative_intensity": null, "raman_active": true, "kinetic_energy": "Nd 86%"}, {"frequency_cm-1": 173, "symmetry": "Au", "relative_intensity": 30, "raman_active": false, "kinetic_energy": "O 38%, V 32%, Nd 30%"}, {"frequency_cm-1": 179, "symmetry": "Au", "relative_intensity": 36, "raman_active": false, "kinetic_energy": "O 37%, Nd 35%, V 29%"}, {"frequency_cm-1": 185, "symmetry": "Au", "relative_intensity": 8, "raman_active": false, "kinetic_energy": "V 51%, O 35%"}, {"frequency_cm-1": 191, "symmetry": "Au", "relative_intensity": 22, "raman_active": false, "kinetic_energy": "V 44%, Nd 29%, O 27%"}, {"frequency_cm-1": 193, "symmetry": "Au", "relative_intensity": 11, "raman_active": false, "kinetic_energy": "V 57%, O 27%, Nd 17%"}, {"frequency_cm-1": 205, "symmetry": "Ag", "relative_intensity": null, "raman_active": true, "kinetic_energy": "O 93%"}, {"frequency_cm-1": 227, "symmetry": "Ag", "relative_intensity": null, "raman_active": true, "kinetic_energy": "O 85%, Nd 15%"}, {"frequency_cm-1": 247, "symmetry": "Au", "relative_intensity": 0, "raman_active": false, "kinetic_energy": "V 84%, O 16%"}, {"frequency_cm-1": 253, "symmetry": "Ag", "relative_intensity": null, "raman_active": true, "kinetic_energy": "O 98%"}, {"frequency_cm-1": 264, "symmetry": "Au", "relative_intensity": 5, "raman_active": false, "kinetic_energy": "O 54%, V 45%"}, {"frequency_cm-1": 289, "symmetry": "Au", "relative_intensity": 7, "raman_active": false, "kinetic_energy": "O 63%, V 34%"}, {"frequency_cm-1": 296, "symmetry": "Ag", "relative_intensity": null, "raman_active": true, "kinetic_energy": "O 99%"}, {"frequency_cm-1": 298, "symmetry": "Au", "relative_intensity": 3, "raman_active": false, "kinetic_energy": "O 60%, V 35%"}, {"frequency_cm-1": 310, "symmetry": "Au", "relative_intensity": 4, "raman_active": false, "kinetic_energy": "O 67%, V 28%"}, {"frequency_cm-1": 315, "symmetry": "Ag", "relative_intensity": null, "raman_active": true, "kinetic_energy": "O 98%"}, {"frequency_cm-1": 319, "symmetry": "Au", "relative_intensity": 47, "raman_active": false, "kinetic_energy": "O 71%, V 27%"}, {"frequency_cm-1": 341, "symmetry": "Au", "relative_intensity": 29, "raman_active": false, "kinetic_energy": "O 55%, V 43%"}, {"frequency_cm-1": 343, "symmetry": "Au", "relative_intensity": 26, "raman_active": false, "kinetic_energy": "V 60%, O 35%"}, {"frequency_cm-1": 347, "symmetry": "Ag", "relative_intensity": null, "raman_active": true, "kinetic_energy": "O 98%"}, {"frequency_cm-1": 348, "symmetry": "Ag", "relative_intensity": null, "raman_active": true, "kinetic_energy": "O 96%"}, {"frequency_cm-1": 348, "symmetry": "Au", "relative_intensity": 28, "raman_active": false, "kinetic_energy": "V 54%, O 43%"}, {"frequency_cm-1": 354, "symmetry": "Au", "relative_intensity": 16, "raman_active": false, "kinetic_energy": "V 87%"}, {"frequency_cm-1": 357, "symmetry": "Au", "relative_intensity": 23, "raman_active": false, "kinetic_energy": "V 65%, O 34%"}, {"frequency_cm-1": 364, "symmetry": "Ag", "relative_intensity": null, "raman_active": true, "kinetic_energy": "O 95%"}, {"frequency_cm-1": 367, "symmetry": "Au", "relative_intensity": 37, "raman_active": false, "kinetic_energy": "V 73%, O 26%"}, {"frequency_cm-1": 375, "symmetry": "Au", "relative_intensity": 2, "raman_active": false, "kinetic_energy": "O 66%, V 32%"}, {"frequency_cm-1": 380, "symmetry": "Au", "relative_intensity": 57, "raman_active": false, "kinetic_energy": "O 61%, V 37%"}, {"frequency_cm-1": 394, "symmetry": "Au", "relative_intensity": 39, "raman_active": false, "kinetic_energy": "O 52%, V 47%"}, {"frequency_cm-1": 405, "symmetry": "Au", "relative_intensity": 100, "raman_active": false, "kinetic_energy": "O 69%, V 30%"}, {"frequency_cm-1": 431, "symmetry": "Ag", "relative_intensity": null, "raman_active": true, "kinetic_energy": "O 99%"}, {"frequency_cm-1": 438, "symmetry": "Ag", "relative_intensity": null, "raman_active": true, "kinetic_energy": "O 100%"}, {"frequency_cm-1": 439, "symmetry": "Au", "relative_intensity": 24, "raman_active": false, "kinetic_energy": "O 71%, V 28%"}, {"frequency_cm-1": 450, "symmetry": "Ag", "relative_intensity": null, "raman_active": true, "kinetic_energy": "O 100%"}, {"frequency_cm-1": 460, "symmetry": "Au", "relative_intensity": 2, "raman_active": false, "kinetic_energy": "O 89%"}, {"frequency_cm-1": 499, "symmetry": "Ag", "relative_intensity": null, "raman_active": true, "kinetic_energy": "O 100%"}, {"frequency_cm-1": 512, "symmetry": "Au", "relative_intensity": 0, "raman_active": false, "kinetic_energy": "O 89%", "motion": "stretches V–O"}, {"frequency_cm-1": 518, "symmetry": "Au", "relative_intensity": 16, "raman_active": false, "kinetic_energy": "O 82%, V 18%", "motion": "stretches V–O"}, {"frequency_cm-1": 521, "symmetry": "Au", "relative_intensity": 52, "raman_active": false, "kinetic_energy": "O 92%", "motion": "stretches V–O"}, {"frequency_cm-1": 522, "symmetry": "Ag", "relative_intensity": null, "raman_active": true, "kinetic_energy": "O 100%", "motion": "stretches V–O"}, {"frequency_cm-1": 533, "symmetry": "Au", "relative_intensity": 9, "raman_active": false, "kinetic_energy": "O 89%", "motion": "stretches V–O"}, {"frequency_cm-1": 533, "symmetry": "Ag", "relative_intensity": null, "raman_active": true, "kinetic_energy": "O 100%", "motion": "stretches V–O"}, {"frequency_cm-1": 535, "symmetry": "Ag", "relative_intensity": null, "raman_active": true, "kinetic_energy": "O 100%", "motion": "stretches V–O"}, {"frequency_cm-1": 535, "symmetry": "Au", "relative_intensity": 8, "raman_active": false, "kinetic_energy": "O 82%, V 17%", "motion": "stretches V–O"}, {"frequency_cm-1": 537, "symmetry": "Au", "relative_intensity": 60, "raman_active": false, "kinetic_energy": "O 91%", "motion": "stretches V–O"}, {"frequency_cm-1": 551, "symmetry": "Au", "relative_intensity": 48, "raman_active": false, "kinetic_energy": "O 94%", "motion": "stretches V–O"}, {"frequency_cm-1": 650, "symmetry": "Ag", "relative_intensity": null, "raman_active": true, "kinetic_energy": "O 98%", "motion": "stretches V–O"}, {"frequency_cm-1": 662, "symmetry": "Ag", "relative_intensity": null, "raman_active": true, "kinetic_energy": "O 100%", "motion": "stretches V–O"}, {"frequency_cm-1": 682, "symmetry": "Ag", "relative_intensity": null, "raman_active": true, "kinetic_energy": "O 100%", "motion": "stretches V–O"}]}, "ground_state": {"method": "r²SCAN+U", "program": "our DFT code", "energy_above_hull_meV_per_atom": 0, "magnetic_order_without_4f_moments": "antiferromagnetic"}, "notes_on_the_results": {"notes": ["The Born charges, as means over directions and each element's atoms, are 4.13 for Nd, 3.68 for V and −2.60 for O. A line's dipole needn't follow from the mean Born charges, since their principal values run from 2.76 to 4.26 for V and from −3.80 to −1.79 for O.", "The remaining notes are on the crystal's structure and ground state.", "The crystal's structure is within 0.1 Å of space group P2_1/m.", "The crystal's relaxation began in space group Pnma with 20 atoms in the primitive cell, and didn't keep that symmetry.", "Against the structure on which the magnetic orders were first compared, the lowest one's relaxation strains the crystal by up to 2.0% and shifts atoms by up to 0.05 Å."]}, "run_times": {"this_property": ["Our DFT code, r²SCAN+U finite-difference Γ-point phonons with their ground state (40 atoms, 48 k-points, spin-polarised): 4.4 h on 16 vCPUs (AMD EPYC).", "Our DFT code, r²SCAN+U single point with Berry-phase polarisation, 61 runs (40 atoms, 5×5×5 k-mesh, spin-polarised): 1.9 to 6.3 min each on 16 vCPUs, summing to 3.9 h.", "Our DFT code, HSE06 single point (40 atoms, 16 k-points, spin-polarised): 56 min on 16 vCPUs (AMD EPYC).", "Our DFT code, HSE06 DFPT permittivity and Born charges with their ground state (40 atoms, 16 k-points, spin-polarised): 77 min on 32 vCPUs (AMD EPYC).", "Together these used 188 vCPU-hours."]}}